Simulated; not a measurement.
{"formula": "BeSiO3", "space_group": "Ibam", "property": "spin–orbit splittings at the band edges", "method": {"name": "r²SCAN with spin–orbit coupling", "program": "dft", "known_error": "In our tests on 11 semiconductors with no atom heavier than tellurium, r²SCAN's split-off energies were typically 5% under the measured ones (in Carrier and Wei, arXiv:cond-mat/0403409), while its gaps are usually too narrow, and its spin splittings have had only one test against measurement (Sakano et al., arXiv:1205.3005)."}, "notes": ["The bands, and so the gap, were made self-consistent with spin–orbit coupling, with no atom moved.", "The crystal has an inversion, which with time reversal keeps every level twofold, so no band's spins are split.", "Coordinates of k are in the reciprocal axes of the conventional cell.", "The remaining notes are on the crystal's structure and ground state.", "The gap in r²SCAN is typically 20 to 30% too narrow, by our tests."], "values": {"r²SCAN_gap_without_the_coupling_eV": 6.36, "r²SCAN_gap_with_the_coupling_eV": 6.36, "valence_top_at": "zone-boundary point k = (0, 1, 0)", "conduction_bottom_at": "Γ", "valence_spin_splitting_meV": 0, "valence_spin_splitting_coefficient_α_eV_Å": 0, "conduction_spin_splitting_meV": 0, "conduction_spin_splitting_coefficient_α_eV_Å": 0}, "structure": {"cell": {"a": 4.626, "b": 10.485, "c": 8.676}, "sites": [["Be", "4a", 0, 0, 0.25], ["Be", "4b", 0.5, 0, 0.25], ["Si", "8j", 0.1917, 0.1615, 0], ["O", "8j", 0.1464, 0.7983, 0], ["O", "16k", 0.2499, 0.4221, 0.3464]], "relaxed_in": "r²SCAN", "starting_structure": "a guess, made by putting other elements into another crystal's structure, and relaxing or resizing it with learned potentials"}, "ground_state": {"method": "r²SCAN", "program": "dft", "energy_above_hull_meV_per_atom": 28, "magnetic_order": "none"}, "notes_on_the_results": {"notes": ["Without the coupling, neither edge is a threefold level that lies clear of the other bands, so no split-off energy is given.", "The remaining notes are on the crystal's structure and ground state.", "The crystal's relaxation began in space group C2/c with 20 atoms in the primitive cell, and ended within 0.03 Å of the higher symmetry of space group Ibam."]}, "run_times": {"this_property": ["r²SCAN+SOC single point with band energies (20 atoms, 45 k-points, with a search for the band edges over many further k-points): 18 s on 16 vCPUs (Intel Xeon)."]}}